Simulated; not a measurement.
{"property": "capture of carriers at a defect's level", "host": "wurtzite AlN", "formula": "AlN", "space_group": "P6_3mc", "defect": "Si on a site of Al next to a vacancy of N", "symbol": "Si_Al–v_N", "level": "(+3/+2)", "series": ["Capture at the levels of Si_Al–v_N in wurtzite AlN", "Capture at the (+3/+2) level of Si_Al in wurtzite AlN, alone and with a neighbouring defect", "Capture at the (+3/+2) level of v_N in wurtzite AlN, alone and with a neighbouring defect"], "method": "Every value is calculated by DFT, and not measured, in our plane-wave PAW DFT code. Each is under its method's name: the screened hybrid HSE06; DD-r²SCAN, which is r²SCAN with a share of 1/ε∞ = 0.236 of unscreened exact exchange; the middle-range hybrid HISS; or plain r²SCAN, whose gap is too narrow. The cell has 160 sites, on r²SCAN's lattice, with one mean-value k-point and smooth cutoffs centred on 480 eV (HSE06 and HISS) and 510 eV (DD-r²SCAN and r²SCAN). Each charge's start came from a search of many sites, shapes and spins in r²SCAN and HSE06, on an earlier build. HSE06 relaxed those starts. To find two states that a downhill path joins, one charge's structure is then given the other charge and relaxed. Each method relaxed both states at those spins, and followed each along the line through the minima, with closed shells kept unpolarised. Lower electronic states were searched for at both minima's structures, and not at the other points. The points take a looser SCF tolerance than the default, which moved a test's energy by under 0.2 meV. Where the carrier leaves its orbital on the defect, the difference of the two curves is extended as a straight line. Levels have Kumagai and Oba's correction (Phys. Rev. B 89, 195205), and count from that method's own band edges. The ions beyond the cell are added, as a second vibration that a point charge displaces, to the relaxation energies, Huang–Rhys factors, light, barriers and cross-sections. Cross-sections follow Alkauskas, Yan and Van de Walle (Phys. Rev. B 90, 075202), on each method's anharmonic curves. All take HSE06's electron–phonon coupling with the bands within 26 meV of the edge, uncorrected for the cell's charge, and a point charge's Sommerfeld factor at HSE06's harmonic mean mass. That analysis is by our own code. There is no spin–orbit coupling, dispersion term, vibrational entropy or narrowing of the gap by vibrations.", "lab_check": {"result": "This kind missed most of the marks that were set before it was compared with measurements. Only its levels passed. The figures are HSE06's, mostly for Si, Ge and GaN, and no gate oxide or silicon nitride was checked.", "levels": "Passed in HSE06 and DD-r²SCAN, and missed in the other two. 55 of 57 were found, and missed by 0.13 eV on average (10% of the gap), and by up to 0.67. DD-r²SCAN's missed by 0.13, HISS's by 0.18 and r²SCAN's by 0.28. Differences within a host missed by 0.14 eV, which is 90% of their mean size, though those over 0.2 eV had the right sign in 93% of pairs. The only three in oxides (Ga₂O₃ and ZnO) were all about 0.4 eV too shallow (34 to 71% of their depth). HSE06's gaps of GaN and AlN are 8% too narrow, and the other hybrids' 5 to 16% too wide. Oxides' gaps may be further off.", "relaxation_energies": "Missed. 20 were too large by 0.17 eV on average (53% of the measured mean), as an offset and not a factor, and the other hybrids' were larger still. In GaN about 0.07 eV of that comes from how the measured ones are defined. Changes within a host were good to 28%, and those over 0.1 eV had the right sign in 96% of pairs. Ten phonon energies were 37% too low, largely as they leave out the ions beyond the cell.", "light": "Missed. All 16 energies were too low, by 0.45 eV on average (17%; DD-r²SCAN's missed by 12% and HISS's by 11%) and by up to 1.3 in ZnO, though changes over 0.2 eV within a host all had the right sign. Ten widths in GaN were within 11% on average, but their order was unreliable.", "cross_sections": "Missed badly. 30 of 44 got a value. The 16 that release under three times their relaxation energy were off by a median factor of 10, and by up to 10⁵. The other 14 were off by a median factor of about 6,000, and by up to 10¹⁰ or more, nearly all too low, as were all 7 at attractive centres.", "barriers": "Missed. The cross-sections' own had a value for only 11, which missed by 0.02 eV on average, or as much as their size. Of the 16 classical barriers on the curves, 8 were under 0.1 eV, and the rest were 0.12 to 2.3 eV. So a high barrier or a small cross-section here doesn't show that the real capture is slow."}, "known_error": "A random sample, of 69 levels of 25 defects, was repeated in HSE06 in a cell about twice as large, at one k-point. In gaps over 2 eV the levels moved by 0.3% of the gap on average, the relaxation energies by 1.5% of their mean and the barriers by 5% of theirs. In narrower gaps those were 1.3%, 7% and 27%, the last mostly in a few cases. Cross-sections typically moved under twofold, but at worst by over 10⁵ (in Ge). By the later, fuller set of those repeats, about one in nine distances between the minima, and one in seven Huang–Rhys factors, moved by 10% or more. Searching 26 crossings in all coordinates changed their barriers by about 20% of their mean, and lowered 5 by over 0.1 eV. In a small cell, VASP's HSE06 repeated 172 sums of the two relaxation energies to 0.3% of their mean in the wider gaps, and to 0.5% in the narrower. In one more it ended in another electronic state, and was 55% higher. A barrier that rests on an extended curve is rough. Searching 61 defects again, with three times the random moves, found a lower state at 7 of their 183 stable charges (4%).", "definitions": "Q is the mass-weighted distance along the straight line from the higher charge's minimum (x = 0) to the lower's (x = 1). A charge's relaxation energy is its energy at the other's structure above its own minimum. Its phonon energy is from the cell's curvature along Q about that minimum, and its Huang–Rhys factor counts the phonons in its relaxation. A barrier on the curves is the least classical energy at which the two states meet, with the carrier at its band's edge. Tunnelling or a crossing off the line can make a real activation energy far lower, and a repulsive centre's field adds to it. Marcus's is (released − λ)²/4λ, for the mean relaxation energy λ, where the two are within twofold. A capture is inverted if it releases more than the final charge's relaxation energy. Light's energies are vertical ones, between the level and that band's edge. They're given where they lie in the gap and both charges keep the carrier on the defect, and don't show that it glows. A width is at half height, for a Gaussian. It takes one vibration along the line for all those in the cell, and so is narrower than they would give wherever soft and stiff ones both take part. A cross-section is for direct capture by many phonons alone, into one final structure, and is the coefficient over √(3kT/m), with the density-of-states mass. It leaves out capture through excited or hydrogen-like states, other vibrations, Auger capture and light, so a real one can be far larger. The carrier is taken to be in its band, though many oxides trap holes by themselves. A host's atom between the sites, with an empty site beside it, has sometimes just swung aside by about 1 Å, with its bonds whole. A small v is a vacancy.", "notes_with_values_in_HSE06_unless_they_name_another_method": ["Some of these results are doubtful; see the notes after them."], "band_gap_eV": {"HSE06": 5.59, "DD-r²SCAN": 6.65, "HISS": 6.62, "r²SCAN": 4.91}, "level_above_valence_band_eV": {"HSE06": 0.42, "DD-r²SCAN": 1.01, "HISS": 0.96, "r²SCAN": -0.09}, "distance_between_the_minima_u½Å": {"HSE06": 2.71, "DD-r²SCAN": 2.73, "HISS": 2.69, "r²SCAN": 2.72}, "longest_move_of_an_atom_Å": {"HSE06": 0.39, "DD-r²SCAN": 0.39, "HISS": 0.38, "r²SCAN": 0.4}, "part_of_each_relaxation_energy_from_ions_beyond_the_cell_eV": 0.2, "states": [{"charge": 3, "net_spin_μB": 1, "structure_in_HSE06": "One Si lies on a 4-fold site of Al, with 3 N at 1.73 Å. A 4-fold site of N is empty, 2.09 Å from the Si.", "relaxation_is_a_rough_one_from_an_extended_curve_in": "r²SCAN", "relaxation_energy_eV": {"HSE06": 1.09, "DD-r²SCAN": 1.16, "HISS": 1.22, "r²SCAN": 1.01}, "phonon_energy_meV": {"HSE06": 32, "DD-r²SCAN": 34, "HISS": 35, "r²SCAN": 31}, "Huang_Rhys_factor": {"HSE06": 29.0, "DD-r²SCAN": 30.0, "HISS": 31.0, "r²SCAN": 28.0}}, {"charge": 2, "net_spin_μB": 0, "structure_in_HSE06": "One Si lies on a 4-fold site of Al, with 3 N at 1.77 Å. A 4-fold site of N is empty, 1.90 Å from the Si.", "relaxation_energy_eV": {"HSE06": 1.2, "DD-r²SCAN": 1.23, "HISS": 1.27, "r²SCAN": 1.15}, "phonon_energy_meV": {"HSE06": 37, "DD-r²SCAN": 37, "HISS": 39, "r²SCAN": 36}, "Huang_Rhys_factor": {"HSE06": 29.0, "DD-r²SCAN": 29.0, "HISS": 30.0, "r²SCAN": 28.0}}], "electron_capture": {"reaction": "Si_Al–v_N(+3) + e⁻ → Si_Al–v_N(+2)", "centre": "attractive", "energy_released_eV": {"HSE06": 5.17, "DD-r²SCAN": 5.63, "HISS": 5.65, "r²SCAN": 4.99}, "barrier_on_the_curves_eV": {"HSE06": "over 2.5", "DD-r²SCAN": "over 2.5", "HISS": "over 2.5", "r²SCAN": "over 2.5"}, "Marcus's_barrier_eV": {"HSE06": "over 2.5", "DD-r²SCAN": "over 2.5", "HISS": "over 2.5", "r²SCAN": "over 2.5"}, "emitted_light_eV": {"HSE06": 3.97, "DD-r²SCAN": 4.41, "HISS": 4.38, "r²SCAN": 3.84}, "its_width_at_0_K_eV": {"HSE06": 0.54, "DD-r²SCAN": 0.54, "HISS": 0.56, "r²SCAN": 0.53}, "doubts_on_the_cross_section": "In HSE06 the capture releases over three times its relaxation energy, where one vibration gives far too little, and other routes usually take over. An attractive centre often captures much faster through its hydrogen-like states.", "direct_multiphonon_cross_section_at_300_K_cm²": {"HSE06": "under 1e-24", "DD-r²SCAN": "under 1e-24", "HISS": "under 1e-24", "r²SCAN": "under 1e-24"}, "in_HSE06": {"coupling_eV_per_u½Å": 0.091, "coupling_taken_at": "Si_Al–v_N(+2)", "Sommerfeld_factor_at_300_K": 33.0}}, "hole_capture": {"reaction": "Si_Al–v_N(+2) + h⁺ → Si_Al–v_N(+3)", "centre": "repulsive", "energy_released_eV": {"HSE06": 0.42, "DD-r²SCAN": 1.01, "HISS": 0.96, "r²SCAN": -0.09}, "barrier_on_the_curves_eV": {"DD-r²SCAN": 0.01, "HISS": 0.02}, "Marcus's_barrier_eV": {"HSE06": 0.11, "DD-r²SCAN": 0.01, "HISS": 0.02, "r²SCAN": 0.31}, "absorbed_light_that_frees_the_carrier_eV": {"HSE06": 1.63, "DD-r²SCAN": 2.24, "HISS": 2.24, "r²SCAN": 1.06}, "doubts_on_the_cross_section": "A point charge overstates the repulsion of so heavy or weakly screened a carrier.", "direct_multiphonon_cross_section_at_300_K_cm²": {"HSE06": 1.5e-23, "DD-r²SCAN": 8.1e-22, "HISS": 5.4e-22, "r²SCAN": "under 1e-24"}, "its_range_among_the_hybrids_in_decades": 1.7, "in_HSE06": {"coupling_eV_per_u½Å": 0.0035, "coupling_taken_at": "Si_Al–v_N(+3)", "Sommerfeld_factor_at_300_K": 4.3e-06, "coefficient_at_300_K_cm³_per_s": 1.4e-16, "cross_section_cm²": {"150 K": "under 1e-24", "450 K": 1.9e-22}, "its_activation_energy_near_300_K_eV": 0.18}}, "agreement_between_methods": {"the_level_lies": {"in the gap's lower half": "HSE06, DD-r²SCAN and HISS", "outside the gap": "r²SCAN"}, "the_lower_barrier_on_the_curves_is": {"the hole's": "HSE06, DD-r²SCAN, HISS and r²SCAN"}, "the_electron's_capture_is": {"inverted": "HSE06, DD-r²SCAN, HISS and r²SCAN"}, "the_hole's_capture_is": {"not inverted": "HSE06, DD-r²SCAN, HISS and r²SCAN"}, "range_of_λ_among_the_hybrids_as_percent_of_its_mean": 9}, "atoms_in_HSE06": {"orbital_that_takes_the_carrier": "By Löwdin's projections at x = 0.5 and one k-point, which can make like atoms differ, it has 24% on Si1 (mostly p), 13% on Al1 (mostly p), 13% on Al2 (mostly p), 6% on Al3 (mostly p) and 5% on N3 (mostly p), and 3% on the half of the atoms that is furthest from the defect.", "bonds_and_near_distances_that_change_most_Å_from_+3_to_+2": ["Al3–N5 2.318 → 2.808", "Al3–Si1 3.763 → 3.277", "Al2–Al3 3.791 → 3.355", "Al3–Al1 3.790 → 3.356", "Al4–N5 2.001 → 1.927", "N1–Si1 1.728 → 1.772", "N2–Si1 1.728 → 1.772", "N3–Si1 1.733 → 1.775", "Al2–N4 1.821 → 1.852"], "shortest_distances_between_a_vacancy's_neighbours_Å": ["Al–Si 3.48 → 3.19 (3.11 in the perfect crystal)", "Al–Si 3.48 → 3.19 (3.11 in the perfect crystal)", "Al–Al 3.53 → 3.30 (3.11 in the perfect crystal)", "Al–Si 3.76 → 3.28 (3.07 in the perfect crystal)", "Al–Al 3.79 → 3.36 (3.07 in the perfect crystal)", "Al–Al 3.79 → 3.36 (3.07 in the perfect crystal)"], "columns": "atom | place at x = 0, in Å from the defect's middle | move to x = 1, in Å | moments at x = 0 and 1, in μB | Bader charges likewise", "nearest_atoms": ["Si1 | 0.00 0.99 0.33 | 0.00 -0.18 -0.06 | 0.29 0.00 | 2.48 1.90", "N1 | -1.46 1.65 -0.31 | 0.00 -0.01 0.00 | 0.05 0.00 | -2.44 -2.45", "N2 | 1.46 1.65 -0.31 | 0.00 -0.01 0.00 | 0.05 0.00 | -2.44 -2.45", "N3 | 0.00 0.82 2.06 | 0.00 -0.02 -0.01 | 0.06 0.00 | -2.44 -2.45", "Al1 | 1.77 -2.00 0.33 | -0.12 0.08 -0.04 | 0.12 0.00 | 2.34 2.29", "Al2 | -1.77 -2.00 0.33 | 0.12 0.08 -0.04 | 0.12 0.00 | 2.34 2.30", "Al3 | 0.00 -0.99 -2.86 | 0.00 0.02 0.39 | 0.04 0.00 | 2.45 2.37", "N4 | -1.55 -3.68 -0.35 | 0.01 0.02 0.01 | 0.01 0.00 | -2.48 -2.48", "N5 | 0.00 -0.99 -5.18 | 0.00 0.00 -0.10 | 0.00 0.00 | -2.50 -2.48", "Al4 | 0.00 -0.99 -7.18 | 0.00 0.00 -0.03 | 0.00 0.00 | 2.48 2.48"]}, "curves_in_HSE06": {"columns": "x | Q in u½Å | the cell's energy in eV above its own minimum, of Si_Al–v_N(+3) | of Si_Al–v_N(+2). Brackets mark a point that the curve leaves out, as one charge's electrons are changing their state there or before it, and a dash one that wasn't obtained.", "points": ["-1.35 | -3.66 | 2.697 | 5.873", "-1.08 | -2.93 | 1.476 | 4.283", "-0.77 | -2.09 | 0.650 | 2.985", "-0.40 | -1.08 | 0.155 | 1.872", "0.00 | 0.00 | 0.000 | 1.002", "0.25 | 0.68 | 0.056 | 0.587", "0.50 | 1.36 | 0.221 | 0.274", "0.75 | 2.03 | 0.497 | 0.072", "1.00 | 2.71 | 0.886 | 0.000", "1.35 | 3.67 | (1.543) | 0.163", "1.67 | 4.53 | – | 0.623", "1.98 | 5.38 | – | 1.421", "2.30 | 6.23 | – | 2.622"]}, "host_crystal": {"primitive_cell_Å": ["3.1071 0.0000 0.0000", "-1.5536 2.6908 0.0000", "0.0000 0.0000 4.9789"], "supercell_matrix": [[-4, 0, 0], [1, -2, 2], [2, 5, 0]], "nearest_image_Å": 12.4, "means_over_directions_in_r²SCAN": {"optical_permittivity": 4.24, "static_permittivity": 8.23, "mean_longitudinal_optical_phonon_meV": 113}, "masses_of_one_band_and_valley_in_HSE06": {"electron": {"density_of_states": 0.3, "harmonic_mean": 0.3}, "hole": {"density_of_states": 1.6, "harmonic_mean": 0.64}}}, "notes_on_the_results": {"notes_with_values_in_HSE06_unless_they_name_another_method": ["This Si_Al–v_N(+3) lies 0.06 eV above the lowest that was found at that charge. The level between the two charges' lowest states is at 0.48 eV from the valence band's edge.", "Si_Al–v_N(+3) is never the lowest charge (a negative U), by at least 0.06 eV: +4 and +2 are equal at 0.54 eV from the valence band's edge.", "In the search for starts this pair at +3 and +2 lay above its separated parts at every Fermi level, so there it isn't bound, and would last only while they can't move.", "When the lowest Si_Al–v_N(+3) was given an electron, it relaxed to a state 0.47 eV above the lowest Si_Al–v_N(+2).", "In r²SCAN the level lies outside the gap, so one of the two charges would give up its carrier to a band."]}, "run_times": ["HSE06 relaxation and search for lower electronic states in our DFT code, 4 runs (159 atoms): 16 to 18 s each on one H100.", "HSE06 in our DFT code: both charges' relaxations, the points of both curves, and the searches for lower electronic states (159 atoms): 94 s on one H100.", "HSE06 relaxation of the perfect supercell, and band edges in the primitive cell, in our DFT code (160 atoms): 16 s on one H200.", "HSE06 electron–phonon couplings with the band edges in our DFT code (159 atoms): 76 s on one H100.", "DD-r²SCAN in our DFT code: both charges' relaxations, the points of both curves, and the searches for lower electronic states (159 atoms): 155 s on one H100.", "DD-r²SCAN relaxation of the perfect supercell, and band edges in the primitive cell, in our DFT code (160 atoms): 17 s on one H200.", "HISS in our DFT code: both charges' relaxations, the points of both curves, and the searches for lower electronic states (159 atoms): 138 s on one H100.", "HISS relaxation of the perfect supercell, and band edges in the primitive cell, in our DFT code (160 atoms): 34 s on one H200.", "r²SCAN in our DFT code: both charges' relaxations, the points of both curves, and the searches for lower electronic states (159 atoms): 450 s on 32 vCPUs (AMD EPYC 9755).", "r²SCAN relaxation of the perfect supercell, and band edges in the primitive cell, in our DFT code (160 atoms): 12 s on one H200."]}